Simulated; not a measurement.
{"formula": "C15H15NO4S", "space_group": "P-1", "property": "relaxed structure and formation energy", "method": {"name": "r²SCAN+rVV10", "program": "dft", "known_error": "On molecular and organic crystals with hydrogen in our tests, none with a Hubbard U, it put 14 formation energies 0.1 eV per atom below their measured enthalpies, and made volumes 5% too small, on average. Its competing phases and elements may have used any of our builds. Put on one zero, their energies agreed within 0.13 meV per atom in nine of ten, but about one magnetic run in fifty ended in another state."}, "notes": ["The hull is built from a list of measured and predicted phases of these elements, in the same method. Most of those were relaxed by a learned potential and then loosely by DFT, which in a few left the potential's cell as it was.", "The formation energy leaves out zero-point energy, which matters with so much hydrogen, and in our tests those of compounds rich in N–H bonds lay 0.06 to 0.19 eV per atom below their measured enthalpies.", "The cohesive energy is relative to free atoms, and not to free molecules.", "An organic compound can lie far above the hull and still keep, since its bonds change only over high barriers.", "The groups are judged by their atoms' distances, and leave out bonds to metals.", "A label such as C1 counts that element's sites, in the structure's order.", "The formation energy is relative to graphite, H₂ molecules, O₂ molecules, N₂ molecules and orthorhombic S₈.", "Our list of phases has no other structure of this formula, so none was compared.", "In a crystal of molecules, the gap in r²SCAN+rVV10 was typically 35 to 45% narrower than by G₀W₀ in our tests."], "values": {"formation_energy_eV_per_atom": -0.224, "energy_above_hull_meV_per_atom": 217, "cohesive_energy_eV_per_atom": 4.94, "band_gap_eV": 3.13, "gap_is_direct": true, "least_direct_gap_eV": 3.13, "density_g_per_cm3": 1.47, "volume_Å3_per_atom": 9.58, "magnetic_order": "none", "covalent_groups_of_non_metals_per_formula_unit": {"C15H15NO4S": 1}, "dimensions_of_bonding": 0, "is_polar": false, "nearest_neighbours_Å": {"H–N": 1.02, "C–H": 1.08, "C–O": 1.22, "C–C": 1.38, "O–S": 1.43}, "neighbours": {"C1, C2, C5, C7, C9, C10, C12 and C14": "1 H at 1.08 Å and 2 C at 1.38 to 1.40 Å (C–C–C 119 to 121°)", "C3": "1 O at 1.35 Å and 2 C at 1.39 and 1.40 Å", "C4 and C13": "3 C at 1.39 to 1.50 Å", "C6": "1 O at 1.22 Å, 1 N at 1.39 Å and 1 C at 1.48 Å", "C8": "3 H (2 at 1.09 and 1 at 1.10 Å) and 1 O at 1.43 Å", "C11": "2 C at 1.39 and 1.40 Å (121° apart) and 1 S at 1.75 Å", "C15": "3 H (2 at 1.09 and 1 at 1.10 Å) and 1 C at 1.50 Å", "H1, H2, H3, H4, H5, H6, H7, H8, H9, H10, H12, H13, H14 and H15": "1 C at 1.08 to 1.10 Å", "H11": "1 N at 1.02 Å, facing 1 O at 1.84 Å (N–H···O 170°)", "O1": "1 C at 1.22 Å", "O2": "2 C at 1.35 and 1.43 Å (118° apart)", "O3 and O4": "1 S at 1.43 to 1.45 Å", "N": "1 H at 1.02 Å, 1 C at 1.39 Å and 1 S at 1.66 Å (C–N–S 122°)", "S": "2 O at 1.43 and 1.45 Å (119° apart), 1 N at 1.66 Å and 1 C at 1.75 Å"}, "lowest_mixture_of_other_formulas": [{"formula": "C", "share_of_atoms": 0.396}, {"formula": "H2O", "space_group": "R-3", "share_of_atoms": 0.333, "formation_energy_eV_per_atom": -1.067, "structure_is_from": "the Materials Project"}, {"formula": "(NH4)2S", "space_group": "Fm-3m", "share_of_atoms": 0.115, "formation_energy_eV_per_atom": -0.377, "structure_is_from": "OQMD"}, {"formula": "CH4", "space_group": "I-43m", "share_of_atoms": 0.104, "formation_energy_eV_per_atom": -0.258, "structure_is_from": "the Materials Project"}, {"formula": "(NH4)2S5", "space_group": "P2_1/c", "share_of_atoms": 0.052, "formation_energy_eV_per_atom": -0.3, "structure_is_from": "the Materials Project"}], "energy_above_that_mixture_meV_per_atom": 217}, "structure": {"cell": {"a": 9.132, "b": 9.354, "c": 9.623, "alpha": 71.3, "beta": 63, "gamma": 86.92}, "sites": [["C", "2i", 0.0094, 0.2056, 0.4858], ["C", "2i", 0.0083, 0.3847, 0.2415], ["C", "2i", 0.0397, 0.7589, 0.6379], ["C", "2i", 0.1105, 0.3119, 0.4857], ["C", "2i", 0.1096, 0.4895, 0.2426], ["C", "2i", 0.1469, 0.2689, 0.6284], ["C", "2i", 0.1629, 0.4547, 0.3624], ["C", "2i", 0.1943, 0.8355, 0.7506], ["C", "2i", 0.2816, 0.0439, 0.9643], ["C", "2i", 0.3315, 0.8998, 1.002], ["C", "2i", 0.3808, 0.152, 0.8124], ["C", "2i", 0.427, 0.0271, 0.2637], ["C", "2i", 0.476, 0.8617, 0.889], ["C", "2i", 0.4728, 0.8819, 0.3024], ["C", "2i", 0.4737, 0.2953, 0.0728], ["H", "2i", 0.031, 0.5845, 0.8533], ["H", "2i", 0.0303, 0.9044, 0.4179], ["H", "2i", 0.0923, 0.8089, 0.8757], ["H", "2i", 0.1447, 0.6008, 0.1485], ["H", "2i", 0.167, 0.0708, 0.0513], ["H", "2i", 0.2378, 0.54, 0.3634], ["H", "2i", 0.2697, 0.7404, 0.7426], ["H", "2i", 0.2695, 0.9376, 0.72], ["H", "2i", 0.2549, 0.8167, 0.1218], ["H", "2i", 0.3135, 0.0541, 0.3528], ["H", "2i", 0.3611, 0.4285, 0.4976], ["H", "2i", 0.3408, 0.2931, 0.1137], ["H", "2i", 0.3958, 0.7962, 0.4201], ["H", "2i", 0.4617, 0.6409, 0.0591], ["H", "2i", 0.4981, 0.6416, 0.8625], ["O", "2i", 0.0669, 0.1657, 0.7571], ["O", "2i", 0.135, 0.8698, 0.6307], ["O", "2i", 0.1778, 0.3483, 0.9037], ["O", "2i", 0.4652, 0.445, 0.6872], ["N", "2i", 0.278, 0.3551, 0.6091], ["S", "2i", 0.322, 0.3352, 0.7633]], "relaxed_in": "r²SCAN+rVV10", "before_relaxation": {"source": "a measured one from the Crystallography Open Database", "space_group": "P-1", "cell": {"a": 9.247, "b": 9.666, "c": 9.876, "alpha": 70.27, "beta": 64.05, "gamma": 86.23}, "sites": [["C", "2i", 0.0186, 0.2143, 0.483], ["C", "2i", 0.0208, 0.3855, 0.2409], ["C", "2i", 0.0272, 0.7517, 0.6398], ["C", "2i", 0.1144, 0.317, 0.4853], ["C", "2i", 0.1156, 0.4873, 0.2446], ["C", "2i", 0.1501, 0.2753, 0.6262], ["C", "2i", 0.1642, 0.4552, 0.3644], ["C", "2i", 0.178, 0.8309, 0.7494], ["C", "2i", 0.2871, 0.048, 0.9489], ["C", "2i", 0.3347, 0.9069, 0.9846], ["C", "2i", 0.3839, 0.1543, 0.8045], ["C", "2i", 0.4307, 0.0213, 0.2648], ["C", "2i", 0.4744, 0.869, 0.8791], ["C", "2i", 0.4742, 0.8795, 0.3029], ["C", "2i", 0.4772, 0.2854, 0.0835], ["H", "2i", 0.0105, 0.591, 0.8411], ["H", "2i", 0.015, 0.8777, 0.4361], ["H", "2i", 0.0879, 0.8074, 0.8536], ["H", "2i", 0.1475, 0.5797, 0.1643], ["H", "2i", 0.1916, 0.0709, 0.0209], ["H", "2i", 0.2291, 0.5245, 0.3647], ["H", "2i", 0.2421, 0.7488, 0.7462], ["H", "2i", 0.2428, 0.9162, 0.7284], ["H", "2i", 0.2708, 0.8354, 0.0826], ["H", "2i", 0.3354, 0.0442, 0.3371], ["H", "2i", 0.341, 0.412, 0.525], ["H", "2i", 0.362, 0.2822, 0.122], ["H", "2i", 0.4091, 0.8073, 0.3997], ["H", "2i", 0.4714, 0.664, 0.0304], ["H", "2i", 0.4902, 0.6632, 0.865], ["O", "2i", 0.0722, 0.1774, 0.7516], ["O", "2i", 0.1206, 0.8612, 0.6308], ["O", "2i", 0.1915, 0.3493, 0.89], ["O", "2i", 0.469, 0.4368, 0.6818], ["N", "2i", 0.2796, 0.3565, 0.6083], ["S", "2i", 0.3282, 0.3345, 0.7557]]}}, "measured": ["Measured at an unlisted temperature: a = 9.247 Å, b = 9.666 Å, c = 9.876 Å, α = 70.27°, β = 64.05° and γ = 86.23° (Sreenivasa et al., Acta Crystallographica E, 2013; COD 2238311). The relaxed volume is 7.3% smaller. In the measured cell, the relaxed fractional coordinates put every atom but H within 0.17 Å of its measured place, and every H within 0.34 Å. A measured place of H is often rough, above all where it was found with X-rays, which hardly see H and put it too near the atom that it is bonded to."], "notes_on_the_results": {"notes": ["DFT reaches this structure both by itself and after a learned potential has taken the relaxation's first steps. No distortion of lower symmetry was looked for, except any that an order of spins or orbitals brings, so the crystal may be unstable against one.", "Its volume ends 7% smaller than in the measured structure from which it began. The calculation leaves out thermal and zero-point expansion.", "The strongest bonds, judged by their lengths, form separate C₁₅H₁₅O₄NS groups, and the shortest contact between those is H–O at 1.84 Å. Between atoms other than H it is O–N at 2.85 Å.", "No moments survive from a start with parallel spins.", "The band gap is direct, at the zone-boundary point k = (0.5, −0.5, 0). The valence bands are as high at the zone-boundary point k = (0, 0.5, 0), to within 0.01 eV. Here k is in the reciprocal axes of the conventional cell."]}, "run_times": {"relaxation_and_ground_state": ["The learned potential PET-MAD, first guess at the structure, which DFT may not use (72 atoms): 56 s on 4 vCPUs (AMD EPYC).", "r²SCAN+rVV10 single point, 2 runs (72 atoms, 18 k-points, spin-polarised): 15 to 27 s each on 16 vCPUs.", "r²SCAN+rVV10 relaxation, 3 runs (72 atoms): from 18 s (4×4×4 k-mesh, 2 steps) to 33 s (18 k-points, 15 steps) on 16 vCPUs (AMD EPYC), summing to 72 s.", "r²SCAN+rVV10 single point with band energies, 2 runs (72 atoms, 18 k-points): 22 s (bands at 96 k-points) and 57 s (bands at 45 k-points) on 16 vCPUs (AMD EPYC).", "Together these used 55 vCPU-minutes."]}}